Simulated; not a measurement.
{"formula": "TlC3H2S", "space_group": "P-1", "property": "Seebeck coefficient against doping and temperature", "of": {"carriers": "holes"}, "method": {"name": "Boltzmann equation at a constant relaxation time, on HSE06's bands with spin–orbit coupling, as our own script fitted them to its levels and r²SCAN's", "program": "The DFT code and BoltzTraP2 26.3.1", "known_error": "In our only tests with gaps over 1 eV in r²SCAN, on three oxides and TiCoSb, whose gaps reach 2.2 eV, it fell short of all 14 measured coefficients, typically by a third. Our checks add no k-points between the lines that a note describes, so a value can occasionally be off by several times what they show, above all where many bands cross near an edge, as in a supercell."}, "notes": ["Each mass is that of one parabolic band with as many holes and the same conductivity or Seebeck coefficient.", "The values without an axis are for grains of all orientations side by side. In so low a symmetry the axes are the conductivity's principal ones, which are found anew at each doping and temperature.", "While one sign of carrier conducts, the coefficient depends on how the relaxation time changes with energy, and not on its length. The second set of values has scattering in proportion to the density of states, which in doped crystals missed measurements by more, nearly always falling short, and sometimes had the wrong sign.", "The highest power factor is sought among the dopings of 10¹⁷ to 10²¹ per cm³ that give the coefficient the carriers' own sign, and leave the Fermi level within 0.5 eV of the gap.", "Doping only moves the Fermi level in the static crystal's bands, which is crude at 10²¹ per cm³. Phonon drag and polarons are left out, and whether the crystal can be so doped or so heated isn't calculated.", "The remaining notes are on the crystal's structure and ground state.", "The gap in r²SCAN is typically 20 to 30% too narrow, by our tests.", "With spin–orbit coupling a gap in r²SCAN is usually too narrow, so it needn't be nearer the real one than the gap without."], "structure": {"cell": {"a": 6.598, "b": 6.981, "c": 9.55, "alpha": 71.03, "beta": 86.77, "gamma": 89.52}, "sites": [["Tl", "2i", 0.0426, 0.1181, 0.1377], ["Tl", "2i", 0.4995, 0.384, 0.8578], ["C", "2i", 0.0182, 0.5187, 0.3473], ["C", "2i", 0.1168, 0.3611, 0.6], ["C", "2i", 0.1346, 0.3789, 0.4507], ["C", "2i", 0.3637, 0.8625, 0.5953], ["C", "2i", 0.3782, 0.8824, 0.4457], ["C", "2i", 0.4849, 0.9793, 0.6534], ["H", "2i", 0.2092, 0.2514, 0.6768], ["H", "2i", 0.2567, 0.7531, 0.6684], ["H", "2i", 0.2825, 0.7879, 0.4059], ["H", "2i", 0.2396, 0.2819, 0.4147], ["S", "2i", 0.0407, 0.5401, 0.1577], ["S", "2i", 0.4614, 0.9589, 0.8425]], "relaxed_in": "r²SCAN", "starting_structure": "a measured one from the Crystallography Open Database"}, "values": {"net_doping_per_cm3": [1e+18, 1e+19, 1e+20, 1e+21], "seebeck_coefficient_microvolt_per_K": {"300 K": [652, 453, 258, 78], "600 K": [715, 516, 318, 122], "900 K": [743, 544, 346, 146]}, "seebeck_coefficient_with_scattering_by_density_of_states_microvolt_per_K": {"300 K": [607, 410, 225, 74], "600 K": [695, 496, 300, 108], "900 K": [727, 529, 331, 132]}, "seebeck_coefficient_by_axis_microvolt_per_K": {"best conducting": {"300 K": [660, 462, 266, 79], "600 K": [718, 519, 321, 122], "900 K": [742, 544, 345, 143]}, "second": {"300 K": [625, 427, 232, 74], "600 K": [705, 506, 310, 129], "900 K": [746, 548, 351, 159]}, "third": {"300 K": [629, 431, 238, 76], "600 K": [706, 507, 310, 119], "900 K": [742, 544, 345, 149]}}, "conductivity_over_relaxation_time_1e18_per_ohm_m_s": {"300 K": [0.019, 0.19, 1.9, 16], "600 K": [0.016, 0.16, 1.6, 15], "900 K": [0.014, 0.14, 1.4, 13]}, "conductivity_over_relaxation_time_by_axis_1e18_per_ohm_m_s": {"best conducting": {"300 K": [0.043, 0.43, 4.3, 39], "600 K": [0.038, 0.38, 3.8, 35], "900 K": [0.033, 0.33, 3.3, 30]}, "second": {"300 K": [0.01, 0.1, 0.93, 6.2], "600 K": [0.0073, 0.073, 0.71, 6.0], "900 K": [0.0062, 0.062, 0.61, 5.5]}, "third": {"300 K": [0.0046, 0.046, 0.43, 3.1], "600 K": [0.0035, 0.035, 0.34, 2.9], "900 K": [0.0029, 0.029, 0.29, 2.5]}}, "fermi_level_below_the_valence_band_top_eV": {"300 K": [-0.13, -0.07, -0.01, 0.09], "600 K": [-0.32, -0.2, -0.08, 0.08], "900 K": [-0.52, -0.34, -0.16, 0.05]}, "conductivity_mass_in_electron_masses": {"300 K": [1.5, 1.5, 1.5, 1.8], "600 K": [1.7, 1.7, 1.7, 1.9], "900 K": [2.0, 2.0, 2.0, 2.2]}, "seebeck_mass_in_electron_masses": {"300 K": [3.4, 3.4, 3.4, 2.7], "600 K": [2.8, 2.8, 2.7, 2.3], "900 K": [2.3, 2.3, 2.3, 1.9]}, "highest_power_factor_over_relaxation_time_1e10_W_per_m_K2_s": {"300 K": 15, "600 K": 25, "900 K": 29}, "doping_at_that_power_factor_per_cm3": {"300 K": 3e+20, "600 K": 5e+20, "900 K": 6e+20}, "seebeck_coefficient_at_that_power_factor_microvolt_per_K": {"300 K": 168, "600 K": 181, "900 K": 189}, "gap_of_these_bands_eV": 2.11}, "ground_state": {"method": "r²SCAN", "program": "dft", "energy_above_hull_meV_per_atom": 143, "magnetic_order": "none"}, "notes_on_the_results": {"notes": ["The bands are r²SCAN's, corrected by a fit to HSE06's own levels at 37 k-points. Near the edges the fit misses a point that is left out of it by about 2 meV, on average.", "The bands have a gap of 2.11 eV, against a gap of 1.70 eV in r²SCAN with spin–orbit coupling.", "Within 0.3 eV of their top, the valence bands have maxima at a point near k = (0.47, 0.15, −0.27) (2 valleys) and at a point near k = (0.47, 0.37, 0.21) (2 valleys, 0.05 eV lower). Here k is in the reciprocal axes of the conventional cell. Valleys with a barrier of under 15 meV between them count as one. Where two bands cross, the interpolation can make the crossing look like a valley.", "The sums count the calculated bands' states within 1.2 eV of the band edges, with BoltzTraP2's limit on the Fermi function's argument (fd._FD_XMAX) set to 60. For the second set, our script finds the mean squared velocity at each energy in bins of 0.005 meV, on up to eight randomly shifted k-meshes.", "BoltzTraP2 interpolated the bands from 1,124 k-points that symmetry leaves distinct, and misses further points near the edges by about 1 meV. The crystal's lattice planes lie up to 9.0 Å apart, so each k-point near a band edge was put on a line of 16 across the zone, at right angles to those planes. As a check, the sums were repeated with lines of half as many, and with a Fourier series that is smoother from one line to the next, each time with other random shifts. That changes the given tables of Seebeck coefficients and conductivities by 1% or less, with a coefficient's size taken as at least 86 μV/K and at most 500."]}, "run_times": {"this_property": ["r²SCAN+SOC single point with band energies, 7 runs (28 atoms, 24 k-points): from 17 s (bands at 7 k-points) to 69 s (bands at 99 k-points) on 16 vCPUs (AMD EPYC), summing to 5.4 min.", "Gaussian-process model of a hybrid's correction to the bands, 3 runs: 2 s each on 4 vCPUs (Intel Xeon), summing to 6 s.", "HSE06+SOC single point with band energies, 2 runs (28 atoms, 12 k-points, light settings): 83 s (bands at 12 k-points) and 85 s (bands at 18 k-points) on 32 vCPUs (AMD EPYC).", "r²SCAN+SOC single point with band energies, 7 runs (28 atoms, 24 k-points): from 54 s to 3.4 min (both of those: bands at 104 k-points) on 16 vCPUs (Intel Xeon), summing to 15 min.", "BoltzTraP2, band interpolation and Boltzmann transport, 3 runs (28 atoms, 11 bands): from 15 s (720 irreducible k-points) to 19 s (1,124 irreducible k-points) on 4 vCPUs (AMD EPYC), summing to 53 s.", "BoltzTraP2, band interpolation and search for valleys (28 atoms, 11 bands, 405 irreducible k-points): 5 s on 4 vCPUs (AMD EPYC).", "Together these used 7.0 vCPU-hours."]}}